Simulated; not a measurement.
{"material": "amorphous SiO₂/largely crystalline HfO₂ with an oxide layer of 75% Be and 25% In", "family": "dipole layers between amorphous silica and largely crystalline hafnia", "design": {"dopant": "In", "codopant": "Be", "share": 75}, "added_cations_1e14_per_cm2": {"Be": 5.44, "In": 1.81}, "method": "Learned potentials made this structure. NEP89 quenched the two films, and PET-MAD relaxed them, and then, with every mass set to 25 u, melted the middle of the stack at 5000 K, held it at 3200 K for 4.5 ps, cooled it to 1400 K in 9 ps and then to 100 K, and relaxed it. r²SCAN at 500 eV (PAW, Γ point, dipole correction) then relaxed it for up to 12 steps, towards 0.12 eV/Å. Atoms tagged 0 stayed where the potentials put them, and those tagged 2 moved as one body. The undoped stacks' and crystalline oxides' values were calculated beforehand in the DFT code, with the same PAW files. A threshold shift is the vacuum step of a blank, which is the same stack with a layer of HfO₂, less this stack's.", "check_against_measurements": "This method missed its check: for six elements, differences between mean shifts were 0.32 V off, where 0.25 was allowed and predicting no change gives 0.44. That supports a large change's direction, and not its size. The other quantities are unchecked. No measured shift was compared for Be. No measured shift was compared for In.", "limits": "There is no silicon channel, gate metal or fixed charge, and the layer was put at the interface by hand. The potentials have no explicit long-range electrostatics. PET-MAD's energies favour large dipoles more than r²SCAN's do, so it probably exaggerates differences between layers. The slab's free faces can set its gap. The melt's height is fixed by an assumed volume for each oxide, which the added thickness mostly repeats.", "note": "This is one small glass. Its step scatters from glass to glass by 0.6 to 1.2 V, depending on the layer, so only the mean of many is a prediction. A state's shares are as the DFT code divides it among the atoms, and another division would give other shares.", "zero_of_the_shifts": "The blank only adds HfO₂ to HfO₂, which should shift nothing, yet its vacuum step lies 0.26 ± 0.05 V from that of the stack with no layer, for an unknown cause. So the zero of these shifts is unsure by about that much, and those from the blank were mostly more negative than the measured ones.", "threshold_shift_of_all_cells_V": {"mean": 0.143, "standard_error": 0.076, "cells": 128, "mean_from_the_stack_with_no_layer": 0.407}, "r2SCAN": {"vacuum_step_hafnia_less_silica_eV": -0.778, "slab_gap_eV": 3.845, "highest_filled_state_shares": {"Si": 0.02, "O": 0.95, "Hf": 0.01, "Be": 0.0, "In": 0.01}, "lowest_empty_state_shares": {"Si": 0.03, "O": 0.51, "Hf": 0.2, "Be": 0.02, "In": 0.24}, "threshold_shift_V": 0.157, "largest_force_left_eV_per_angstrom": 0.112, "dopants": {"Be": {"effective_coordination_number": 3.14, "oxygen_bond_angstrom": 1.595, "share_of_its_oxygens_on_Si": 0.33, "share_of_its_oxygens_on_Hf": 0.78}, "In": {"effective_coordination_number": 4.76, "oxygen_bond_angstrom": 2.14, "share_of_its_oxygens_on_Si": 0.5, "share_of_its_oxygens_on_Hf": 0.6}}, "Si_O_Si_bridges": 42, "oxygens_on_one_Si": 12, "O_O_bonds": 0}, "structure_from_the_learned_potentials": {"cell_angstrom": [10.5, 10.5, 28.0], "elements": "Si O O Si Si O O O O Si O O O Si O Si O Si O O O O Si O Si Si Si Si O O Si O O O Si Si Si Si O O O O Si O O O Si O O O O O O O O Si O O O O O O O O O Si O Si O Si O Si O O O Hf O O Hf O Hf Hf Hf O O Hf Hf O Hf O O O Hf O Hf O O O O O Hf Hf O O Hf O Hf O O O O O O Hf Hf O O Hf O O O O O Hf O Hf O O O Hf O Hf O O O Hf Hf O O Hf O O O O O O Be O O In Be O Be Be O O Be In Be O O", "tags": "01111010111010101101110001110011001101001000010100111111110111100010000121221121212121122221121111212221221111211112212212112222221221121211212111111111111111111", "positions_angstrom": [[6.169, 8.598, 8.435], [7.02, 1.965, 11.612], [10.28, 3.156, 9.697], [8.222, 0.923, 11.378], [7.459, 4.126, 14.575], [3.147, 6.063, 6.676], [10.21, 7.6, 14.855], [7.966, 6.501, 5.933], [5.435, 7.913, 9.66], [7.973, 8.474, 12.16], [0.156, 3.888, 17.601], [3.481, 0.656, 8.096], [6.174, 4.393, 13.598], [1.668, 5.991, 7.366], [5.744, 8.216, 12.108], [1.436, 3.488, 6.067], [9.468, 1.269, 12.342], [0.567, 1.12, 12.346], [7.749, 8.847, 8.626], [2.858, 4.661, 15.46], [5.075, 1.127, 10.085], [1.094, 10.272, 11.533], [9.06, 3.06, 6.413], [9.16, 4.525, 7.057], [2.323, 1.757, 8.283], [1.28, 3.381, 10.37], [5.119, 4.611, 12.436], [2.049, 6.444, 10.456], [2.502, 4.258, 5.054], [5.231, 5.897, 5.276], [8.824, 7.903, 9.366], [2.368, 7.086, 14.759], [0.892, 1.212, 8.805], [1.892, 6.64, 8.846], [5.114, 7.148, 11.028], [3.526, 3.169, 15.696], [6.396, 6.218, 6.42], [0.323, 8.851, 11.262], [6.425, 4.864, 7.357], [9.197, 1.808, 7.446], [7.098, 5.101, 15.96], [5.918, 7.503, 7.276], [6.14, 3.351, 6.78], [2.119, 2.193, 6.731], [5.834, 2.175, 7.85], [2.551, 2.924, 9.406], [3.899, 4.96, 5.703], [3.525, 6.871, 10.918], [10.445, 3.09, 5.472], [4.702, 3.563, 6.031], [3.743, 5.218, 13.095], [4.817, 0.57, 12.495], [1.568, 4.922, 10.791], [1.307, 2.411, 11.704], [5.702, 5.666, 11.337], [5.415, 1.745, 11.519], [4.738, 3.186, 11.746], [8.803, 0.941, 9.857], [7.493, 2.953, 5.898], [7.207, 2.932, 17.42], [8.16, 7.477, 10.841], [10.108, 8.813, 9.797], [1.074, 0.915, 13.891], [9.209, 6.753, 8.264], [0.376, 6.528, 6.446], [5.028, 0.92, 8.514], [7.56, 9.978, 11.669], [9.854, 1.72, 8.928], [5.696, 10.062, 8.014], [9.309, 6.097, 6.816], [1.32, 4.409, 7.427], [3.46, 5.902, 14.529], [7.369, 10.109, 21.128], [3.594, 8.232, 17.23], [2.115, 2.374, 22.894], [5.619, 3.745, 21.419], [4.998, 10.396, 15.119], [6.029, 6.22, 18.684], [3.871, 6.329, 22.522], [2.159, 8.717, 19.29], [2.118, 3.744, 21.421], [4.051, 8.513, 15.302], [9.118, 8.995, 21.421], [5.653, 0.961, 19.408], [5.621, 5.183, 22.945], [3.199, 0.45, 13.993], [0.46, 7.388, 18.758], [7.367, 7.583, 20.937], [0.371, 6.33, 22.522], [0.366, 7.582, 20.937], [9.118, 7.625, 22.894], [5.672, 8.744, 19.139], [2.199, 9.987, 17.637], [5.62, 10.434, 22.944], [2.027, 4.795, 17.66], [0.94, 6.367, 16.924], [5.387, 3.49, 19.238], [8.029, 8.084, 16.894], [2.116, 7.624, 22.896], [0.43, 8.859, 17.397], [2.118, 8.994, 21.423], [7.37, 6.33, 22.521], [3.863, 7.582, 20.938], [9.257, 0.876, 18.729], [0.369, 1.081, 22.519], [0.368, 10.108, 21.131], [0.374, 2.165, 18.696], [3.997, 5.388, 17.645], [2.138, 3.487, 19.321], [9.18, 6.095, 18.668], [0.365, 2.332, 20.935], [7.095, 0.172, 17.429], [3.436, 2.36, 14.35], [7.449, 1.797, 18.942], [7.57, 7.487, 18.772], [9.118, 10.433, 22.945], [3.862, 2.332, 20.935], [5.891, 4.523, 17.55], [0.37, 4.859, 21.132], [2.119, 10.432, 22.945], [2.117, 6.195, 19.15], [5.616, 2.375, 22.89], [4.802, 6.676, 15.018], [4.008, 7.129, 18.835], [2.121, 5.182, 22.946], [3.869, 1.081, 22.52], [9.116, 2.375, 22.89], [3.869, 4.858, 21.131], [5.616, 7.624, 22.893], [9.119, 3.746, 21.419], [9.058, 3.412, 19.351], [7.369, 1.081, 22.518], [3.868, 10.108, 21.131], [2.769, 2.759, 17.064], [5.069, 3.17, 16.148], [5.618, 8.996, 21.42], [3.843, 1.973, 18.908], [7.364, 2.334, 20.934], [3.638, 9.073, 13.32], [9.176, 9.894, 17.237], [9.12, 5.184, 22.945], [9.137, 8.743, 19.246], [7.37, 4.861, 21.129], [2.004, 0.95, 19.04], [0.493, 0.868, 16.841], [1.163, 7.49, 11.325], [9.494, 8.815, 14.182], [8.745, 4.954, 14.098], [4.125, 0.285, 17.732], [8.392, 6.677, 15.22], [0.959, 7.075, 15.524], [2.45, 9.905, 15.544], [5.513, 10.226, 18.439], [9.506, 4.576, 18.43], [7.862, 8.181, 13.757], [7.585, 2.525, 14.724], [4.907, 9.449, 12.537], [6.356, 1.378, 15.84], [0.273, 0.521, 15.294], [9.689, 8.84, 12.445], [9.51, 10.106, 15.185]]}, "structure_after_r2SCAN": {"cell_angstrom": [10.5, 10.5, 28.0], "elements": "Si O O Si Si O O O O Si O O O Si O Si O Si O O O O Si O Si Si Si Si O O Si O O O Si Si Si Si O O O O Si O O O Si O O O O O O O O Si O O O O O O O O O Si O Si O Si O Si O O O Hf O O Hf O Hf Hf Hf O O Hf Hf O Hf O O O Hf O Hf O O O O O Hf Hf O O Hf O Hf O O O O O O Hf Hf O O Hf O O O O O Hf O Hf O O O Hf O Hf O O O Hf Hf O O Hf O O O O O O Be O O In Be O Be Be O O Be In Be O O", "tags": "01111010111010101101110001110011001101001000010100111111110111100010000121221121212121122221121111212221221111211112212212112222221221121211212111111111111111111", "positions_angstrom": [[6.169, 8.598, 8.435], [7.06, 1.842, 11.658], [10.284, 3.147, 9.706], [8.279, 0.828, 11.398], [7.548, 3.87, 14.507], [3.147, 6.063, 6.676], [10.327, 7.341, 14.808], [7.966, 6.501, 5.933], [5.484, 7.875, 9.673], [8.024, 8.344, 12.162], [0.314, 3.551, 17.577], [3.481, 0.656, 8.096], [6.246, 4.194, 13.563], [1.668, 5.991, 7.366], [5.88, 8.069, 12.105], [1.436, 3.488, 6.067], [9.524, 1.176, 12.36], [0.622, 1.054, 12.358], [7.749, 8.847, 8.626], [3.017, 4.39, 15.424], [5.122, 1.069, 10.075], [1.144, 10.222, 11.517], [9.06, 3.06, 6.413], [9.16, 4.525, 7.057], [2.323, 1.757, 8.283], [1.283, 3.352, 10.39], [5.198, 4.464, 12.403], [2.109, 6.399, 10.446], [2.502, 4.258, 5.054], [5.231, 5.897, 5.276], [8.831, 7.896, 9.36], [2.479, 6.841, 14.757], [0.892, 1.212, 8.805], [1.892, 6.64, 8.846], [5.202, 7.029, 11.011], [3.68, 2.889, 15.642], [6.396, 6.218, 6.42], [0.374, 8.801, 11.245], [6.425, 4.864, 7.357], [9.197, 1.808, 7.446], [7.231, 4.799, 15.928], [5.918, 7.503, 7.276], [6.14, 3.351, 6.78], [2.119, 2.193, 6.731], [5.834, 2.175, 7.85], [2.553, 2.913, 9.409], [3.899, 4.96, 5.703], [3.612, 6.752, 10.883], [10.445, 3.09, 5.472], [4.702, 3.563, 6.031], [3.812, 5.05, 13.046], [4.864, 0.393, 12.446], [1.586, 4.895, 10.787], [1.325, 2.363, 11.713], [5.781, 5.536, 11.31], [5.462, 1.614, 11.532], [4.781, 3.053, 11.719], [8.829, 0.915, 9.866], [7.493, 2.953, 5.898], [7.351, 2.569, 17.368], [8.203, 7.394, 10.811], [10.123, 8.79, 9.799], [1.141, 0.764, 13.891], [9.209, 6.753, 8.264], [0.376, 6.528, 6.446], [5.028, 0.92, 8.514], [7.647, 9.869, 11.687], [9.854, 1.72, 8.928], [5.696, 10.062, 8.014], [9.309, 6.097, 6.816], [1.32, 4.409, 7.427], [3.566, 5.667, 14.513], [7.533, 9.721, 21.085], [3.737, 7.908, 17.176], [2.28, 1.986, 22.851], [5.784, 3.357, 21.376], [5.154, 10.127, 15.015], [6.19, 5.862, 18.664], [4.035, 5.941, 22.478], [2.325, 8.35, 19.238], [2.283, 3.356, 21.378], [4.2, 8.283, 15.262], [9.282, 8.607, 21.378], [5.814, 0.588, 19.375], [5.786, 4.796, 22.902], [3.249, 0.198, 13.94], [0.605, 7.042, 18.709], [7.532, 7.195, 20.894], [0.535, 5.942, 22.478], [0.53, 7.194, 20.894], [9.283, 7.237, 22.852], [5.826, 8.39, 19.085], [2.349, 9.651, 17.603], [5.785, 10.046, 22.901], [2.172, 4.461, 17.614], [1.066, 6.038, 16.874], [5.551, 3.122, 19.19], [8.184, 7.743, 16.862], [2.28, 7.236, 22.854], [0.586, 8.531, 17.352], [2.282, 8.606, 21.38], [7.535, 5.942, 22.478], [4.028, 7.194, 20.895], [9.412, 0.509, 18.701], [0.533, 0.693, 22.476], [0.533, 9.72, 21.088], [0.533, 1.816, 18.655], [4.154, 5.06, 17.614], [2.303, 3.124, 19.269], [9.326, 5.729, 18.629], [0.529, 1.944, 20.892], [7.243, -0.182, 17.374], [3.577, 2.093, 14.291], [7.599, 1.432, 18.9], [7.724, 7.122, 18.74], [9.283, 10.045, 22.902], [4.027, 1.944, 20.892], [6.05, 4.186, 17.522], [0.535, 4.471, 21.089], [2.284, 10.045, 22.902], [2.256, 5.839, 19.104], [5.78, 1.987, 22.847], [4.924, 6.44, 14.966], [4.147, 6.794, 18.782], [2.286, 4.794, 22.903], [4.034, 0.693, 22.476], [9.28, 1.987, 22.848], [4.034, 4.47, 21.088], [5.781, 7.237, 22.85], [9.284, 3.358, 21.376], [9.204, 3.044, 19.302], [7.534, 0.694, 22.475], [4.032, 9.72, 21.088], [2.929, 2.442, 17.002], [5.218, 2.872, 16.102], [5.783, 8.608, 21.377], [4.013, 1.618, 18.864], [7.529, 1.946, 20.891], [3.744, 8.843, 13.268], [9.327, 9.56, 17.202], [9.284, 4.796, 22.902], [9.302, 8.369, 19.206], [7.534, 4.473, 21.086], [2.17, 0.602, 18.995], [0.637, 0.571, 16.817], [1.269, 7.484, 11.298], [9.606, 8.569, 14.153], [8.827, 4.7, 14.01], [4.292, -0.06, 17.675], [8.515, 6.398, 15.164], [1.066, 6.812, 15.503], [2.586, 9.651, 15.503], [5.676, 9.871, 18.387], [9.639, 4.214, 18.379], [7.971, 7.972, 13.744], [7.667, 2.27, 14.632], [5.022, 9.292, 12.534], [6.516, 1.073, 15.793], [0.37, 0.291, 15.276], [9.76, 8.717, 12.437], [9.637, 9.845, 15.158]]}, "run_times": ["melt and quench of 2 cells with the learned potential PET-MAD, 64 runs (161 atoms): 4,097 to 6,039 s each on 4 vCPUs (AMD EPYC).", "r²SCAN relaxation, 128 runs (161 atoms): 120 to 942 s each on 16 vCPUs (AMD EPYC, Intel Xeon).", "HSE06 single point, 4 runs (161 atoms): 430 to 622 s each on 16 vCPUs (AMD EPYC)."]}